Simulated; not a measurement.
{"formula": "Y2TiS5", "space_group": "Pnma", "property": "electric field gradients and quadrupole couplings", "method": {"name": "r²SCAN", "program": "dft", "known_error": "In our tests on 74 crystals, 83 quadrupole couplings of various elements lay typically 10% from the measured ones, and within 25% four times in five, though small ones can be far off."}, "notes": ["The gradients are for atoms at rest. Vzz is the tensor's principal value of largest size. A coupling is the size of eQVzz/h, for the isotope's tabulated quadrupole moment Q (Stone, IAEA, INDC(NDS)-0833, 2021). A site's number counts its element's sites in the structure's order.", "The remaining notes are on the crystal's structure and ground state.", "The gap in r²SCAN is typically 20 to 30% too narrow, by our tests."], "structure": {"cell": {"a": 11.322, "b": 7.63, "c": 7.165}, "sites": [["Y", "8d", 0.1779, 0.0024, 0.0298], ["Ti", "4c", 0.4938, 0.25, 0.0772], ["S", "4c", 0.2027, 0.25, 0.3208], ["S", "4c", 0.3183, 0.25, 0.8394], ["S", "4c", 0.4949, 0.25, 0.4426], ["S", "8d", 0.085, 0.0325, 0.6602]], "relaxed_in": "r²SCAN", "starting_structure": "a guess, made by putting other elements into a known structure and scaling its cell"}, "values": {"sites": {"Y": {"Vzz_1e21_V_per_m2": 3.47, "asymmetry": 0.34}, "Ti": {"Vzz_1e21_V_per_m2": -3.18, "asymmetry": 0.71, "Vzz_axis": "along b", "isotope": "49Ti", "quadrupole_coupling_size_MHz": 19.0, "highest_NQR_line_MHz": 3.85}, "S1": {"Vzz_1e21_V_per_m2": -2.25, "asymmetry": 0.24, "isotope": "33S", "quadrupole_coupling_size_MHz": 3.77, "highest_NQR_line_MHz": 1.91}, "S2": {"Vzz_1e21_V_per_m2": 1.8, "asymmetry": 0.2, "isotope": "33S", "quadrupole_coupling_size_MHz": 3.02, "highest_NQR_line_MHz": 1.52}, "S3": {"Vzz_1e21_V_per_m2": 2.5, "asymmetry": 0.47, "isotope": "33S", "quadrupole_coupling_size_MHz": 4.2, "highest_NQR_line_MHz": 2.18}, "S4": {"Vzz_1e21_V_per_m2": -3.46, "asymmetry": 0.49, "isotope": "33S", "quadrupole_coupling_size_MHz": 5.81, "highest_NQR_line_MHz": 3.02}}}, "ground_state": {"method": "r²SCAN", "program": "dft", "energy_above_hull_meV_per_atom": 43, "magnetic_order": "none"}, "run_times": {"this_property": ["r²SCAN single point with electric field gradients (32 atoms, 72 k-points): 16 s on 16 vCPUs (AMD EPYC)."]}}